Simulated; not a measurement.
{"formula": "C11H14O3S2", "space_group": "P2_1", "property": "refractive index and optical absorption", "method": {"name": "r²SCAN+rVV10 by independent particles, moved to HSE06's gap, without excitons, local fields, phonons or spin–orbit coupling", "program": "dft", "known_error": "In our tests on three crystals of molecules or rare-gas atoms the refractive index was 6 to 9% too high, partly because their relaxed cells are denser than the measured ones."}, "notes": ["Local fields, which are strong in a molecule or a molecular ion, would lower the index most along its bonds, and can halve the birefringence, though they hardly changed a carbonate's.", "The onsets rest on HSE06's gap, which is too narrow in such crystals, and leave out excitons, which lower a real edge and so take back much of that error, or reverse it. In our two tests, that gap lay 0.3 and 0.4 eV above the measured edge of absorption.", "Coordinates of k are in the reciprocal axes of the conventional cell.", "The remaining notes are on the crystal's structure and ground state.", "In a crystal of molecules, the gap in r²SCAN+rVV10 was typically 35 to 45% narrower than by G₀W₀ in our tests."], "caution": "The crystal's structure or ground state is in some doubt; see the notes after the results.", "structure": {"cell": {"a": 8.564, "b": 5.925, "c": 12.03, "beta": 106.78}, "sites": [["C", "2a", 0.0302, 0.0486, 0.3513], ["C", "2a", 0.1566, 0.0717, 0.4691], ["C", "2a", 0.1093, 0.5, 0.1864], ["C", "2a", 0.1759, 0.3547, 1.0091], ["C", "2a", 0.1812, 0.5296, 0.0878], ["C", "2a", 0.2429, 0.3795, 0.9177], ["C", "2a", 0.2557, 0.732, 0.0721], ["C", "2a", 0.3184, 0.5821, 0.9043], ["C", "2a", 0.3572, 0.8465, 0.7225], ["C", "2a", 0.3252, 0.7593, 0.9819], ["C", "2a", 0.4398, 0.8859, 0.6291], ["H", "2a", -0.0476, 0.9018, 0.3487], ["H", "2a", 0.0462, 0.6987, 0.6649], ["H", "2a", -0.0029, 0.4009, 0.1603], ["H", "2a", 0.1022, 0.0591, 0.5404], ["H", "2a", 0.0874, 0.0351, 0.2815], ["H", "2a", 0.0823, 0.6616, 0.2199], ["H", "2a", 0.1172, 0.1968, 1.0191], ["H", "2a", 0.2261, 0.2289, 0.4783], ["H", "2a", 0.1939, 0.4116, 0.259], ["H", "2a", 0.2376, 0.2423, 0.8573], ["H", "2a", 0.261, 0.8697, 0.1325], ["H", "2a", 0.3843, 0.9164, 0.9719], ["H", "2a", 0.4874, 0.0581, 0.6335], ["H", "2a", 0.5354, 0.7621, 0.6315], ["O", "2a", 0.2577, 0.9765, 0.7403], ["O", "2a", 0.2172, 0.6348, 0.484], ["O", "2a", 0.3944, 0.8819, 0.4052], ["S", "2a", 0.3, 0.8484, 0.4866], ["S", "2a", 0.4208, 0.5913, 0.7963]], "relaxed_in": "r²SCAN+rVV10", "starting_structure": "a measured one from the Crystallography Open Database"}, "values": {"refractive_index_at_long_wavelengths": 1.74, "electronic_permittivity": 3.04, "refractive_index_at_589_nm": 1.79, "refractive_index_at_589_nm_by_polarisation": {"at 37° from a": 1.63, "along b": 1.82, "at 20° from c": 1.9}, "birefringence_at_long_wavelengths": 0.233, "birefringence_at_589_nm": 0.265, "abbe_number": 25, "onset_of_direct_absorption_at_1_per_μm_eV": 4.32, "onset_above_band_gap_eV": 0.08, "onset_of_direct_absorption_at_10_per_μm_eV": 4.43, "direct_absorption_at_589_nm_per_μm": 0, "efficiency_of_an_ideal_solar_cell_0.5_μm_thick_by_direct_absorption_percent": 0.0}, "ground_state": {"method": "r²SCAN+rVV10", "program": "dft", "energy_above_hull_meV_per_atom": 166, "magnetic_order": "none"}, "notes_on_the_results": {"notes": ["Every transition is moved up by 0.79 eV, which makes the least direct gap 4.32 eV, as in HSE06. The band gap in HSE06 is 4.24 eV, and without phonons nothing is absorbed between the two.", "The transition across r²SCAN+rVV10's least direct gap, at a point near k = (0, 0.2, 0.49), is weak: its Kane energy 2|p|²/m is 0.11 eV, as a mean over polarisations. The first transition at that point whose mean Kane energy is 1 eV or more lies 1.03 eV higher.", "Some polarisation reaches 1 per μm at 4.32 eV, and each has done so by 4.91 eV. But they don't all reach it at once until 5.14 eV.", "Up to 11 eV, the mean ε₂, smoothed by 0.1 eV, has peaks of 1.9 at 4.5 eV, 3.4 at 5.4 eV, 3.9 at 5.8 eV and 1.2 at 6.9 eV.", "The remaining notes are on the crystal's structure and ground state.", "The crystal's relaxation moved far from the starting structure.", "Its volume ends 8% smaller and its cell's a ends 6% shorter than in the measured structure from which it began. The calculation leaves out thermal and zero-point expansion."]}, "run_times": {"this_property": ["HSE06 single point with band energies (60 atoms, 12 k-points, bands at 9 k-points): 65 s on 16 vCPUs (Intel Xeon).", "r²SCAN+rVV10 single point with independent-particle optics (60 atoms, 36 k-points, 18-point k-mesh for the optics, 231 bands, k·p interpolation between the k-points): 43 s on 16 vCPUs (AMD EPYC).", "r²SCAN+rVV10 single point with independent-particle optics (60 atoms, 36 k-points, 1 k-point for the optics, 90 empty bands): 56 s on 16 vCPUs (Intel Xeon).", "Together these used 44 vCPU-minutes."]}}